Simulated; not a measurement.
{"title": "Infrared bands before and after a step. Br* + H* → HBr(g), at the two atoms of one dimer (Ge–Br and Ge–H) on otherwise H-covered Si(001)-2×1", "sort": "recombinative desorption", "process": "epitaxy on Si from the vapour, or its doping, pretreatment or contamination", "equation": "Br* + H* → HBr(g)", "surface": "H-covered Si(001)-2×1: rows of dimers, eight to a cell. Each dangling bond bears H, except at the reacting site. The site is the two atoms of one dimer (Ge and Ge), of which the first bears Br and the second H. In the equation, * marks a group on the surface.", "series": [{"series": "recombinative desorption, as the reaction changes (crystal: Si; face: (001)-2×1; cover of the other sites: H; site: the two atoms of one dimer; site's atoms: Ge and Ge)", "what_changes": "the reaction", "here": "Br* + H* → HBr(g), at the two atoms of one dimer (Ge–Br and Ge–H)"}, {"series": "recombinative desorption, as the site's atoms change (reaction: Br* + H* → HBr(g); crystal: Si; face: (001)-2×1; cover of the other sites: H; site: the two atoms of one dimer)", "what_changes": "the site's atoms", "here": "at the two atoms of one dimer (Ge–Br and Ge–H)"}, {"series": "recombinative desorption, as the cover of the other sites changes (reaction: Br* + H* → HBr(g); crystal: Si; face: (001)-2×1; at the two atoms of one dimer (Ge–Br and Ge–H))", "what_changes": "the cover of the other sites", "here": "H"}, {"series": "recombinative desorption, as the face changes (reaction: Br* + H* → HBr(g); crystal: Si; cover of the other sites: H; site's atoms: Ge and Ge)", "what_changes": "the face", "here": "(001)-2×1, at the two atoms of one dimer (Ge–Br and Ge–H)"}, {"series": "recombinative desorption, as the site changes (reaction: Br* + H* → HBr(g); crystal: Si; face: (001)-2×1; cover of the other sites: H; site's atoms: Ge and Ge)", "what_changes": "the site", "here": "at the two atoms of one dimer (Ge–Br and Ge–H)"}], "method": {"structures": "The slab has 7 atomic layers, and was built at the bulk's r²SCAN+rVV10 lattice constants. Its lowest two layers are held, as is the underside's ending of H. The top's reconstruction and cover were chosen, and weren't tested against others. A learned potential (or in a few steps a rule) proposed the step's product, and r²SCAN+rVV10 in our DFT code relaxed it and the surface before the step. Lower forms may exist. The periodic cell is 15.37 by 15.37 Å at 90°, with about 10 Å of vacuum along z. For this record each method relaxed all but the 64 held atoms again, in that same cell, by our quasi-Newton optimiser on VASP's forces, to 0.015 eV/Å unless a doubt says otherwise.", "dft": "Plane-wave PAW DFT in VASP 6.6.1, with a cutoff of 520 eV, the single k-point (0.25, 0.25), Gaussian smearing of 0.02 eV, a dipole correction, and no spin unless a note says so. A value is r²SCAN+rVV10's unless it names another method.", "vibrations": "Each method's force constants are from central differences of its forces, at ±0.03 Å, or ±0.015 Å for an H on C, N, O, F or another H. Only the atoms whose positions are listed move: the added and the reacting groups, some other groups whose bond to H the step stretches, shortens or turns, and some of the atoms that hold them. The others are held in place, and atoms that a translation of the slab relates share their constants.", "bands": "A band gathers nearby modes with one assignment, and gives their summed intensity and their mean wavenumber, weighted by the intensities of r²SCAN+rVV10's modes. Another method's modes, and those with every moving H replaced by D, are matched by overlap, and left out where that is poor. Modes under 300 cm⁻¹ aren't given, nor the slab's own, nor most that are dark because like groups move out of phase. A band's coupling is the kinetic energy that the held neighbours would have as free masses, as a share of its own. It's stated from 4%, where the band is less sure, and the band is left out from 8%, or from 30% for a ligand's own motion. Some that are given still lie among the slab's own phonons, and would mix with them.", "assignments": "Our code makes the assignments, by each bond's share of the potential energy and the bends' kinetic energies. Shares are rough for bends, and for bonds in a ring or a bridge, so a name with a share under half is unsure too. “On” lists a group's bonded neighbours, and a dash says nothing of a bond's order. A force constant is the Cartesian one between the bond's two atoms, along the bond, and not a valence one.", "intensities": "An intensity is the usual double-harmonic one, per mole of cells, for only the named directions of the field. The normal one is from the slope of the whole cell's dipole, so it includes the slab's screening, and is that for a field in the vacuum. That slope is found from the forces in fields of ±0.1 V/Å. The in-plane one sums both directions, from PBEsol's Born charges by perturbation theory, with no dipole correction. These are rough on so few k-points, and what their sum misses zero by is taken off the slab's own heavy atoms. ", "anharmonicity": "“With anharmonicity” is an estimate for stretches of H, which takes each bond as a Morse oscillator whose exponent is from DFT's forces at ±0.06 Å, with one exponent for all of a carbon's H. It's rough for hydrogen-bonded groups."}, "known_errors": ["Against 31 measured bands of groups on semiconductors, r²SCAN+rVV10's wavenumbers (with anharmonicity for stretches of H, and otherwise harmonic) are a median 0.6% off, or 12 cm⁻¹, with 12 too high. 30 are within 6%, and the worst is 7% off. Of 23 differences of 20 cm⁻¹ or more between like bands, 23 have the right sign, and their median error is 30%. That passed our marks, which were a median of 2.5%, nine in ten within 6%, four signs in five, and differences to 50%.", "Intensities weren't checked on surfaces. In 21 measured bands of 8 small gases, r²SCAN+rVV10's are a median 18% off, and lie between 0.7 and 1.6 times the measured ones, which are themselves unsure by 10 to 20%.", "On 10 structures, letting one more shell of atoms move moved the bands above 1200 cm⁻¹ by a median of under 0.1% (at most 0.9%), and moved or split the lower ones by a median 0.7% (at most 7.4%). The former's intensities of over 10 km/mol changed by a median of under 1% (at most 87%).", "On 10 structures, a cutoff of 800 eV with finer grids (or on a metal a finer k-mesh and semicore shells) moved the bands above 1200 cm⁻¹ by a median 0.4% (at most 0.9%), and moved or split the lower ones by a median 0.2% (at most 2.1%). The former's intensities of over 10 km/mol changed by a median 3% (at most 25%).", "Wavenumbers are unscaled, and are for this one structure at rest, with its periodic images moving in phase. Overtones, Fermi resonances, line widths, temperature, other conformers and sites, and coupling to groups that are held are all left out."], "before_the_step": {"moving_atoms": "Ge₂HBr", "modes_given": "3 of 12", "bands": [{"assignment": "Ge–H stretch of GeH on Ge and two Si", "at": "Ge12", "modes": 1, "harmonic_per_cm": {"r²SCAN+rVV10": 2087, "rev-vdW-DF2": 1995, "PBEsol": 2025}, "with_anharmonicity_per_cm": 2007, "harmonic_with_D_per_cm": 1486, "normal_intensity_km_per_mol": {"r²SCAN+rVV10": 19, "rev-vdW-DF2": 19, "PBEsol": 15}, "in_plane_intensity_km_per_mol": {"PBEsol": 28}, "bond_Å": {"r²SCAN+rVV10": 1.536, "rev-vdW-DF2": 1.551, "PBEsol": 1.544}, "force_constant_eV_per_Å2": 15.4}, {"assignment": "bend of GeH on Ge and two Si", "at": "Ge12", "modes": 2, "harmonic_per_cm": {"r²SCAN+rVV10": 561, "rev-vdW-DF2": 532, "PBEsol": 535}, "range_per_cm": [544, 570], "harmonic_with_D_per_cm": 401, "normal_intensity_km_per_mol": {"r²SCAN+rVV10": 0.1, "rev-vdW-DF2": 0.1, "PBEsol": 0.0}, "in_plane_intensity_km_per_mol": {"PBEsol": 610}}], "agreement": "rev-vdW-DF2's wavenumbers lie a mean 4.8% below r²SCAN+rVV10's. PBEsol's wavenumbers lie a mean 3.8% below r²SCAN+rVV10's.", "positions_Å": "Ge11 8.38 7.69 13.70; Ge12 10.88 7.69 13.78; H159 11.38 7.69 15.23; Br160 7.45 7.69 15.85"}, "difference_spectrum": {"about": "r²SCAN+rVV10's harmonic spectrum of the moving groups alone, after the step less before, for a field along the normal, with Gaussian lines 20 cm⁻¹ wide at half height. These are its largest peaks above 950 cm⁻¹ that come from the bands given, each as the km/mol of one line of the same height. A band that only shifts makes a loss beside a gain, though one of the two can be too low or too weak to be listed. Gases aren't included. Nor are any groups that were held, whose intensities can change by as much or more, as an adsorbate screens or turns them.", "peaks": [{"per_cm": 2087, "loss": 19, "mostly": "Ge–H stretch of GeH on Ge and two Si"}]}, "notes": ["No bands were calculated after the step, where the reacting site has only bare atoms."], "run_times": ["r²SCAN+rVV10 relaxation in VASP, after a rough warm-up in PBEsol (160 atoms): 1,183 s on 32 vCPUs (AMD EPYC).", "r²SCAN+rVV10 force constants and dipole derivatives by finite differences in VASP, after a rough warm-up in PBEsol (160 atoms): 19,016 s on 32 vCPUs (AMD EPYC).", "r²SCAN+rVV10 forces in two fields along the normal in VASP, after a rough warm-up in PBEsol (160 atoms): 912 s on 32 vCPUs (AMD EPYC).", "rev-vdW-DF2 relaxation in VASP, after a rough warm-up in PBEsol (160 atoms): 1,133 s on 16 vCPUs (AMD EPYC).", "rev-vdW-DF2 force constants and dipole derivatives by finite differences in VASP, after a rough warm-up in PBEsol (160 atoms): 6,775 s on 16 vCPUs (AMD EPYC).", "rev-vdW-DF2 forces in two fields along the normal in VASP, after a rough warm-up in PBEsol (160 atoms): 1,468 s on 16 vCPUs (AMD EPYC).", "PBEsol relaxation in VASP, after a rough warm-up in PBEsol (160 atoms): 1,198 s on 16 vCPUs (AMD EPYC).", "PBEsol force constants and dipole derivatives by finite differences in VASP, after a rough warm-up in PBEsol (160 atoms): 7,447 s on 16 vCPUs (AMD EPYC).", "PBEsol Born charges by perturbation theory in VASP, after a rough warm-up in PBEsol (160 atoms): 3,881 s on 16 vCPUs (AMD EPYC).", "PBEsol forces in two fields along the normal in VASP, after a rough warm-up in PBEsol (160 atoms): 1,181 s on 16 vCPUs (AMD EPYC)."]}